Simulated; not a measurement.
{"material": "amorphous Si₁O₁.₂₂N₀.₅₂ on InAlAs₂", "family": "amorphous insulators on silicon, germanium and other cubic channels", "design": {"channel": "InAlAs2", "host": "Si", "guest": null, "share": 0.2, "nitrogen": 0.3}, "what": "one periodic stack of amorphous Si₁O₁.₂₂N₀.₅₂ and InAlAs₂(001), with two interfaces", "formula": "Al24In24As40N36O82Si62", "method": "A stack is periodic, with two abrupt interfaces on InAlAs₂(001), and has no native oxide, interlayer, hydrogen or fixed charge. Both of the channel's faces end in Al and In. The insulator has just enough extra anions to take the electrons of the faces' cut bonds. The channel is an unstrained, ordered cell of eight atoms, and not a random alloy. The insulator was melted and quenched between the faces by the learned potential PET-MAD, with every mass set to 25 u, under restraints that keep the channel whole, its back bonds free of anions, the anions apart and the film unpolarised. Then r²SCAN relaxed it for up to about eight steps at one k-point, with the channel's inner planes held, and lined up the two sides by the potentials at their atoms. The insulator's edges are medians over 6 cells of the glass alone, which PET-MAD quenched and r²SCAN relaxed. They are from PBE0 with 1/ε∞ of exact exchange, in one snapshot of PET-MAD's zero-point and 300 K vibrations. The channel's edges are HSE06's at r²SCAN's lattice, with the valence edge raised as spin–orbit coupling raises r²SCAN's. The code is our DFT code, but for the channel's lattice and spin–orbit shift and the glass's ε∞, which are VASP's.", "check_against_measurements": {"summary": "This method failed its check, against internal photoemission from one group on 12 channels and photoemission from seven groups on silicon. Between channels, a change in the insulator's conduction edge over the channel's valence edge was 0.68 eV off (root mean square), where 0.5 was allowed and predicting no change gives 0.70. A change of insulator was 0.69 eV off for electrons, against 0.64, and 0.87 for holes, against 0.92. Without silica, both were about twice as far off as predicting no change. Against internal photoemission, the conduction edges of insulators other than silica lay 0.5 eV too low on silicon, on average, and 0.5 eV too high on germanium. Barriers for holes were 0.7 eV too high on average, and Al₂O₃'s and HfO₂'s on silicon 0.9 to 2.3 eV too high. Nine of the alloy channels weren't compared, SiGe among them. The channel's gap, which the barrier for electrons subtracts, is unchecked, as are the density, the permittivity and the bonds.", "properties": {}}, "caveats": ["The potential feels no long-range field, and it sets where the ions near the interface end up, and so the interface's dipole. Melting eight pairs again in r²SCAN moved their mean barriers by up to 0.7 eV, and the standard errors leave that out.", "A stack has a gap if r²SCAN gives it over 0.3 eV at its one k-point. The others are averaged in, and the mean is unsound if they are the majority.", "By our own rule, a cell is partly crystallised if its cations' strongest Bragg peak is over half a perfect crystal's. Glassy ones have 0.15 to 0.4 of it, and some lie between.", "The hybrid's gaps of these glasses can miss those of real films by about 2 eV either way. Silica's is 9.9 eV against a measured 8.9 (Afanas'ev and Stesmans, 2000)."], "this_stack": {"electron_barrier_ev": 2.362, "hole_barrier_ev": 2.851, "r2scan_gap_at_one_k_point_ev": 1.484}, "mean_of_all_stacks": {"electron_barrier_ev": 2.611, "hole_barrier_ev": 2.604, "percent_with_a_gap": 90.0}, "partly_crystallised": false, "strongest_bragg_peak_of_the_cations": 0.211, "mean_atom_of_the_channel_faces": {"bonds_to_insulator_anions": 1.938, "bonds_to_insulator_cations": 0.125, "bonds_along_the_face": 0.0, "share_with_under_four_bonds": 0.125}, "largest_force_left_ev_angstrom": 0.13, "quench_ps": 13.8, "structure_from_learned_potential": {"lattice_angstrom": [[11.771, 0.0, 0.0], [0.0, 11.771, 0.0], [0.0, 0.0, 32.623]], "sites_fractional": [["Al", 0.9999, 0.9862, 0.4455], ["In", 0.2807, 0.3009, 0.4458], ["Al", 0.0547, 0.5364, 0.4783], ["In", 0.2214, 0.7276, 0.4487], ["Al", 0.4635, 0.0251, 0.4522], ["In", 0.7257, 0.2114, 0.4478], ["Al", 0.5045, 0.4819, 0.4455], ["In", 0.7125, 0.7156, 0.4406], ["As", 0.1044, 0.3905, 0.4097], ["As", 0.3724, 0.1384, 0.4006], ["As", 0.1075, 0.8603, 0.3998], ["As", 0.3859, 0.6251, 0.4074], ["As", 0.6233, 0.3642, 0.4018], ["As", 0.8916, 0.1259, 0.4055], ["As", 0.5878, 0.8767, 0.4096], ["As", 0.8937, 0.6185, 0.4121], ["Al", 0.0054, 0.2581, 0.3618], ["In", 0.2439, 0.9964, 0.3602], ["Al", 0.9876, 0.7392, 0.3592], ["In", 0.2462, 0.4981, 0.3613], ["Al", 0.5004, 0.2493, 0.3583], ["In", 0.7449, 0.9949, 0.3632], ["Al", 0.494, 0.7487, 0.3603], ["In", 0.7578, 0.5019, 0.3617], ["As", 0.1142, 0.125, 0.3157], ["As", 0.3858, 0.375, 0.3157], ["As", 0.1142, 0.625, 0.3157], ["As", 0.3858, 0.875, 0.3157], ["As", 0.6142, 0.125, 0.3157], ["As", 0.8858, 0.375, 0.3157], ["As", 0.6142, 0.625, 0.3157], ["As", 0.8858, 0.875, 0.3157], ["Al", 0.0, 0.0, 0.2706], ["In", 0.25, 0.25, 0.2706], ["Al", 0.0, 0.5, 0.2706], ["In", 0.25, 0.75, 0.2706], ["Al", 0.5, 0.0, 0.2706], ["In", 0.75, 0.25, 0.2706], ["Al", 0.5, 0.5, 0.2706], ["In", 0.75, 0.75, 0.2706], ["As", 0.1142, 0.375, 0.2255], ["As", 0.3858, 0.125, 0.2255], ["As", 0.1142, 0.875, 0.2255], ["As", 0.3858, 0.625, 0.2255], ["As", 0.6142, 0.375, 0.2255], ["As", 0.8858, 0.125, 0.2255], ["As", 0.6142, 0.875, 0.2255], ["As", 0.8858, 0.625, 0.2255], ["Al", 0.0, 0.25, 0.1804], ["In", 0.25, 0.0, 0.1804], ["Al", 0.0, 0.75, 0.1804], ["In", 0.25, 0.5, 0.1804], ["Al", 0.5, 0.25, 0.1804], ["In", 0.75, 0.0, 0.1804], ["Al", 0.5, 0.75, 0.1804], ["In", 0.75, 0.5, 0.1804], ["As", 0.1142, 0.125, 0.1353], ["As", 0.3858, 0.375, 0.1353], ["As", 0.1142, 0.625, 0.1353], ["As", 0.3858, 0.875, 0.1353], ["As", 0.6142, 0.125, 0.1353], ["As", 0.8858, 0.375, 0.1353], ["As", 0.6142, 0.625, 0.1353], ["As", 0.8858, 0.875, 0.1353], ["Al", 0.002, 0.0064, 0.0916], ["In", 0.2542, 0.2478, 0.0876], ["Al", 0.9992, 0.5031, 0.0927], ["In", 0.2535, 0.7497, 0.0891], ["Al", 0.5001, 0.9996, 0.0895], ["In", 0.7409, 0.2569, 0.0897], ["Al", 0.4981, 0.4986, 0.0873], ["In", 0.7494, 0.7506, 0.0924], ["As", 0.1211, 0.3946, 0.0484], ["As", 0.3941, 0.1202, 0.0413], ["As", 0.1279, 0.8945, 0.0491], ["As", 0.3874, 0.6276, 0.0405], ["As", 0.5998, 0.3643, 0.0403], ["As", 0.8943, 0.1415, 0.048], ["As", 0.616, 0.8679, 0.0433], ["As", 0.8963, 0.6384, 0.0486], ["Al", 0.9995, 0.2898, 0.0029], ["In", 0.2829, 0.9727, 0.9915], ["Al", 0.0179, 0.7717, 0.0053], ["In", 0.2121, 0.5447, 0.9964], ["Al", 0.5036, 0.1886, 0.9767], ["In", 0.782, 0.9827, 0.0125], ["Al", 0.5231, 0.7287, 0.9937], ["In", 0.7468, 0.5082, 0.0156], ["Si", 0.9403, 0.4842, 0.649], ["Si", 0.2184, 0.3931, 0.5334], ["N", 0.9368, 0.6339, 0.8519], ["O", 0.2592, 0.4108, 0.6573], ["O", 0.2854, 0.3685, 0.8762], ["O", 0.4441, 0.4806, 0.621], ["O", 0.2364, 0.4209, 0.9538], ["Si", 0.7238, 0.2274, 0.6447], ["O", 0.3262, 0.8692, 0.7179], ["Si", 0.1665, 0.9856, 0.9019], ["Si", 0.3371, 0.385, 0.9239], ["N", 0.543, 0.4427, 0.782], ["O", 0.6934, 0.1211, 0.8853], ["Si", 0.7627, 0.2669, 0.572], ["O", 0.4759, 0.3113, 0.574], ["Si", 0.012, 0.167, 0.9268], ["N", 0.6929, 0.7154, 0.9058], ["Si", 0.1774, 0.7496, 0.9354], ["Si", 0.3568, 0.6738, 0.811], ["N", 0.2071, 0.8913, 0.9386], ["Si", 0.1847, 0.3717, 0.7528], ["O", 0.8829, 0.4548, 0.7971], ["Si", 0.0184, 0.659, 0.6093], ["Si", 0.7975, 0.6844, 0.642], ["N", 0.5559, 0.8218, 0.7215], ["O", 0.3143, 0.4647, 0.5569], ["Si", 0.8877, 0.9169, 0.5263], ["O", 0.9309, 0.4916, 0.5003], ["O", 0.1445, 0.9204, 0.7598], ["N", 0.8489, 0.4141, 0.8869], ["O", 0.5314, 0.8417, 0.6405], ["O", 0.9771, 0.82, 0.5401], ["O", 0.8775, 0.0021, 0.7788], ["Si", 0.9135, 0.2823, 0.8772], ["Si", 0.0045, 0.2038, 0.7888], ["Si", 0.1905, 0.5283, 0.67], ["Si", 0.4969, 0.8313, 0.905], ["Si", 0.1876, 0.8536, 0.718], ["Si", 0.9817, 0.5409, 0.8147], ["Si", 0.6356, 0.5654, 0.5219], ["O", 0.6516, 0.7025, 0.5249], ["O", 0.5461, 0.8583, 0.5653], ["O", 0.0181, 0.168, 0.6001], ["Si", 0.3223, 0.3224, 0.6889], ["O", 0.7525, 0.8355, 0.8304], ["O", 0.7717, 0.0704, 0.7153], ["Si", 0.4196, 0.3707, 0.7709], ["Si", 0.9145, 0.0769, 0.5964], ["Si", 0.5874, 0.0472, 0.8696], ["N", 0.0927, 0.7252, 0.8919], ["N", 0.4078, 0.265, 0.9384], ["O", 0.2692, 0.2666, 0.5164], ["O", 0.6163, 0.556, 0.4723], ["Si", 0.2459, 0.4548, 0.84], ["O", 0.4211, 0.4972, 0.9185], ["O", 0.6433, 0.4873, 0.9073], ["N", 0.1101, 0.6736, 0.4951], ["O", 0.443, 0.6817, 0.5955], ["N", 0.1299, 0.7322, 0.5876], ["N", 0.986, 0.8545, 0.8188], ["O", 0.6813, 0.5596, 0.8336], ["O", 0.4717, 0.1153, 0.8808], ["O", 0.7076, 0.7313, 0.6816], ["N", 0.6941, 0.3401, 0.8348], ["Si", 0.4554, 0.8179, 0.6], ["Si", 0.3241, 0.9244, 0.8411], ["O", 0.3613, 0.0404, 0.817], ["Si", 0.206, 0.1969, 0.5555], ["O", 0.9354, 0.1968, 0.7449], ["Si", 0.6118, 0.3151, 0.7919], ["O", 0.3453, 0.9903, 0.4829], ["O", 0.1392, 0.7257, 0.722], ["N", 0.6989, 0.2338, 0.5268], ["O", 0.9103, 0.3817, 0.975], ["O", 0.3913, 0.9057, 0.8839], ["O", 0.6144, 0.1805, 0.6704], ["O", 0.4579, 0.0105, 0.6809], ["Si", 0.9197, 0.9351, 0.9323], ["O", 0.4283, 0.0579, 0.9556], ["N", 0.8698, 0.2015, 0.919], ["Si", 0.9752, 0.7732, 0.8639], ["O", 0.9516, 0.5777, 0.5749], ["Si", 0.9926, 0.8758, 0.6564], ["Si", 0.1511, 0.6179, 0.7514], ["Si", 0.8458, 0.9641, 0.7317], ["O", 0.4752, 0.1238, 0.537], ["O", 0.4737, 0.7053, 0.8847], ["O", 0.805, 0.5548, 0.9524], ["N", 0.3222, 0.5798, 0.8489], ["O", 0.2239, 0.2744, 0.7197], ["O", 0.4803, 0.0184, 0.755], ["N", 0.1019, 0.4955, 0.8438], ["Si", 0.4422, 0.4426, 0.5734], ["O", 0.4097, 0.396, 0.4688], ["N", 0.2744, 0.6434, 0.6506], ["N", 0.1643, 0.4969, 0.7223], ["O", 0.7469, 0.5109, 0.5423], ["N", 0.7929, 0.1509, 0.6059], ["O", 0.1665, 0.4517, 0.4947], ["Si", 0.5658, 0.7555, 0.6757], ["O", 0.0657, 0.1947, 0.9706], ["O", 0.2896, 0.6704, 0.927], ["Si", 0.713, 0.4549, 0.8663], ["O", 0.0719, 0.0904, 0.8016], ["N", 0.1214, 0.6909, 0.978], ["Si", 0.4738, 0.0951, 0.7956], ["O", 0.9328, 0.8709, 0.977], ["O", 0.6145, 0.6186, 0.9769], ["Si", 0.3786, 0.6113, 0.8959], ["O", 0.5889, 0.0582, 0.8198], ["N", 0.4849, 0.2397, 0.7859], ["O", 0.6717, 0.6387, 0.7589], ["O", 0.4988, 0.1045, 0.612], ["O", 0.3241, 0.8549, 0.6087], ["O", 0.8023, 0.0095, 0.9465], ["O", 0.4071, 0.3859, 0.7208], ["O", 0.7614, 0.8825, 0.5431], ["N", 0.8786, 0.8507, 0.8936], ["Si", 0.4102, 0.6058, 0.6358], ["O", 0.7156, 0.7282, 0.6029], ["Si", 0.7474, 0.1343, 0.9302], ["O", 0.9146, 0.0367, 0.5487], ["O", 0.019, 0.5193, 0.9246], ["O", 0.3917, 0.2229, 0.6669], ["N", 0.1285, 0.3202, 0.5661], ["O", 0.9801, 0.358, 0.6379], ["O", 0.0826, 0.3161, 0.7788], ["N", 0.6107, 0.9127, 0.8877], ["Si", 0.094, 0.953, 0.8068], ["Si", 0.8507, 0.876, 0.7994], ["Si", 0.4348, 0.1827, 0.5795], ["Si", 0.8141, 0.3337, 0.8039], ["Si", 0.1052, 0.7677, 0.5344], ["O", 0.3434, 0.8108, 0.8142], ["Si", 0.2186, 0.776, 0.6281], ["O", 0.8054, 0.2663, 0.6825], ["O", 0.2487, 0.0996, 0.9069], ["N", 0.5941, 0.0965, 0.4687], ["N", 0.7335, 0.28, 0.7634], ["Si", 0.6811, 0.6033, 0.9325], ["O", 0.9439, 0.9233, 0.7001], ["N", 0.063, 0.5604, 0.6463], ["O", 0.0324, 0.6074, 0.7754], ["O", 0.8942, 0.9311, 0.4775], ["O", 0.4883, 0.6577, 0.7981], ["O", 0.4803, 0.8165, 0.9541], ["O", 0.9503, 0.9722, 0.6246], ["O", 0.268, 0.6392, 0.7753], ["Si", 0.6824, 0.7604, 0.7378], ["N", 0.9284, 0.7515, 0.6371], ["Si", 0.4521, 0.9283, 0.7207], ["O", 0.6877, 0.324, 0.6104], ["Si", 0.6712, 0.7944, 0.5615], ["Si", 0.8813, 0.4837, 0.5454], ["N", 0.7929, 0.8378, 0.751], ["O", 0.1979, 0.8632, 0.5191], ["O", 0.1814, 0.0712, 0.5401], ["N", 0.9093, 0.2451, 0.826], ["O", 0.3019, 0.1795, 0.5901], ["Si", 0.4906, 0.1289, 0.6607], ["N", 0.1817, 0.9428, 0.8503], ["N", 0.286, 0.3997, 0.7909], ["N", 0.1405, 0.861, 0.6638], ["Si", 0.5957, 0.5731, 0.7948], ["Si", 0.8971, 0.462, 0.9348], ["Si", 0.7331, 0.8266, 0.8814], ["N", 0.028, 0.0251, 0.9151], ["O", 0.1251, 0.0321, 0.4676], ["Si", 0.0506, 0.5859, 0.8826], ["Si", 0.217, 0.9917, 0.5009], ["N", 0.8179, 0.5449, 0.6482], ["N", 0.887, 0.3466, 0.5647], ["O", 0.5282, 0.5126, 0.5447], ["Si", 0.5926, 0.151, 0.5145], ["O", 0.502, 0.6364, 0.6716], ["Si", 0.8062, 0.204, 0.7272], ["Si", 0.3799, 0.1353, 0.9173], ["O", 0.6516, 0.1655, 0.9641], ["O", 0.0475, 0.2596, 0.8907], ["Si", 0.0047, 0.3032, 0.592]]}, "structure_after_r2scan": {"lattice_angstrom": [[11.771, 0.0, 0.0], [0.0, 11.771, 0.0], [0.0, 0.0, 32.623]], "sites_fractional": [["Al", 0.9921, 0.9752, 0.4448], ["In", 0.2711, 0.2901, 0.4459], ["Al", 0.058, 0.514, 0.48], ["In", 0.2195, 0.7184, 0.4499], ["Al", 0.4575, 0.023, 0.4523], ["In", 0.7161, 0.2126, 0.4466], ["Al", 0.4984, 0.4663, 0.4476], ["In", 0.7614, 0.7761, 0.4371], ["As", 0.1007, 0.389, 0.4104], ["As", 0.3676, 0.1345, 0.4003], ["As", 0.1076, 0.8539, 0.4005], ["As", 0.3883, 0.6224, 0.41], ["As", 0.6187, 0.3624, 0.3998], ["As", 0.888, 0.1241, 0.4076], ["As", 0.5872, 0.8801, 0.4093], ["As", 0.8943, 0.6203, 0.4117], ["Al", 0.0019, 0.2555, 0.362], ["In", 0.2412, 0.9925, 0.36], ["Al", 0.9879, 0.737, 0.3585], ["In", 0.2469, 0.4988, 0.3625], ["Al", 0.4965, 0.2458, 0.3579], ["In", 0.7438, 0.9974, 0.3621], ["Al", 0.4947, 0.7456, 0.361], ["In", 0.7557, 0.505, 0.3623], ["As", 0.1142, 0.125, 0.3157], ["As", 0.3858, 0.375, 0.3157], ["As", 0.1142, 0.625, 0.3157], ["As", 0.3858, 0.875, 0.3157], ["As", 0.6142, 0.125, 0.3157], ["As", 0.8858, 0.375, 0.3157], ["As", 0.6142, 0.625, 0.3157], ["As", 0.8858, 0.875, 0.3157], ["Al", 0.0, 0.0, 0.2706], ["In", 0.25, 0.25, 0.2706], ["Al", 0.0, 0.5, 0.2706], ["In", 0.25, 0.75, 0.2706], ["Al", 0.5, 0.0, 0.2706], ["In", 0.75, 0.25, 0.2706], ["Al", 0.5, 0.5, 0.2706], ["In", 0.75, 0.75, 0.2706], ["As", 0.1142, 0.375, 0.2255], ["As", 0.3858, 0.125, 0.2255], ["As", 0.1142, 0.875, 0.2255], ["As", 0.3858, 0.625, 0.2255], ["As", 0.6142, 0.375, 0.2255], ["As", 0.8858, 0.125, 0.2255], ["As", 0.6142, 0.875, 0.2255], ["As", 0.8858, 0.625, 0.2255], ["Al", 0.0, 0.25, 0.1804], ["In", 0.25, 0.0, 0.1804], ["Al", 0.0, 0.75, 0.1804], ["In", 0.25, 0.5, 0.1804], ["Al", 0.5, 0.25, 0.1804], ["In", 0.75, 0.0, 0.1804], ["Al", 0.5, 0.75, 0.1804], ["In", 0.75, 0.5, 0.1804], ["As", 0.1142, 0.125, 0.1353], ["As", 0.3858, 0.375, 0.1353], ["As", 0.1142, 0.625, 0.1353], ["As", 0.3858, 0.875, 0.1353], ["As", 0.6142, 0.125, 0.1353], ["As", 0.8858, 0.375, 0.1353], ["As", 0.6142, 0.625, 0.1353], ["As", 0.8858, 0.875, 0.1353], ["Al", 0.003, 0.0039, 0.0909], ["In", 0.2535, 0.2474, 0.0877], ["Al", 0.9997, 0.5017, 0.0924], ["In", 0.2555, 0.7473, 0.089], ["Al", 0.4981, 0.9989, 0.0897], ["In", 0.7411, 0.2572, 0.0901], ["Al", 0.5008, 0.496, 0.0872], ["In", 0.75, 0.7508, 0.0917], ["As", 0.117, 0.3877, 0.0478], ["As", 0.389, 0.1163, 0.0415], ["As", 0.1281, 0.8893, 0.0487], ["As", 0.3873, 0.6212, 0.0408], ["As", 0.599, 0.359, 0.0394], ["As", 0.8912, 0.1391, 0.0476], ["As", 0.6082, 0.8639, 0.0436], ["As", 0.8956, 0.635, 0.0481], ["Al", 0.9925, 0.2836, 0.0024], ["In", 0.2827, 0.9613, 0.9908], ["Al", 0.0216, 0.7613, 0.0051], ["In", 0.2154, 0.5327, 0.9966], ["Al", 0.5014, 0.1764, 0.9781], ["In", 0.7503, 0.0043, 0.013], ["Al", 0.5227, 0.7201, 0.9939], ["In", 0.75, 0.5011, 0.0154], ["Si", 0.9383, 0.4599, 0.6491], ["Si", 0.22, 0.3666, 0.5366], ["N", 0.9356, 0.6182, 0.8525], ["O", 0.252, 0.3879, 0.6577], ["O", 0.283, 0.3514, 0.8769], ["O", 0.4399, 0.4573, 0.6255], ["O", 0.2388, 0.4061, 0.9549], ["Si", 0.72, 0.2097, 0.6462], ["O", 0.3244, 0.8473, 0.7189], ["Si", 0.1673, 0.9722, 0.9022], ["Si", 0.3375, 0.3699, 0.9241], ["N", 0.5377, 0.4246, 0.7825], ["O", 0.6851, 0.1209, 0.8881], ["Si", 0.7611, 0.2525, 0.574], ["O", 0.4702, 0.2814, 0.5805], ["Si", 0.0122, 0.1541, 0.9275], ["N", 0.6681, 0.7201, 0.9081], ["Si", 0.1791, 0.7355, 0.9356], ["Si", 0.351, 0.6553, 0.8106], ["N", 0.2093, 0.8771, 0.9383], ["Si", 0.1801, 0.3529, 0.7531], ["O", 0.8782, 0.4374, 0.7984], ["Si", 0.0154, 0.6381, 0.6093], ["Si", 0.7953, 0.6618, 0.6428], ["N", 0.5553, 0.8008, 0.7227], ["O", 0.3156, 0.4384, 0.5601], ["Si", 0.8807, 0.8944, 0.5256], ["O", 0.9313, 0.4693, 0.5002], ["O", 0.1426, 0.9047, 0.7597], ["N", 0.8438, 0.4001, 0.8877], ["O", 0.5264, 0.8208, 0.6426], ["O", 0.9798, 0.8073, 0.5378], ["O", 0.8769, 0.9819, 0.7787], ["Si", 0.9109, 0.2689, 0.8784], ["Si", 0.0003, 0.1864, 0.7902], ["Si", 0.1859, 0.507, 0.6699], ["Si", 0.5171, 0.8054, 0.9038], ["Si", 0.185, 0.8351, 0.7183], ["Si", 0.9782, 0.5235, 0.8153], ["Si", 0.6316, 0.5343, 0.5247], ["O", 0.6338, 0.6713, 0.5291], ["O", 0.5448, 0.838, 0.5673], ["O", 0.0112, 0.1425, 0.5999], ["Si", 0.3175, 0.3017, 0.6893], ["O", 0.756, 0.8156, 0.8304], ["O", 0.7671, 0.0514, 0.7165], ["Si", 0.4146, 0.353, 0.7708], ["Si", 0.9055, 0.0546, 0.596], ["Si", 0.5864, 0.0406, 0.8698], ["N", 0.0919, 0.7093, 0.8926], ["N", 0.41, 0.2514, 0.9389], ["O", 0.2703, 0.2409, 0.5193], ["O", 0.6109, 0.5119, 0.4774], ["Si", 0.2423, 0.4361, 0.8402], ["O", 0.4213, 0.4811, 0.9177], ["O", 0.6439, 0.4826, 0.908], ["N", 0.1105, 0.6528, 0.4954], ["O", 0.4429, 0.659, 0.5975], ["N", 0.126, 0.7141, 0.5878], ["N", 0.9876, 0.8378, 0.8195], ["O", 0.6733, 0.5454, 0.8343], ["O", 0.4669, 0.1023, 0.8801], ["O", 0.7048, 0.7086, 0.6826], ["N", 0.6886, 0.3263, 0.8356], ["Si", 0.4536, 0.7958, 0.6013], ["Si", 0.3277, 0.9043, 0.8424], ["O", 0.3624, 0.0202, 0.8171], ["Si", 0.2055, 0.1702, 0.5577], ["O", 0.93, 0.1785, 0.7467], ["Si", 0.6066, 0.2975, 0.7927], ["O", 0.3377, 0.984, 0.4823], ["O", 0.133, 0.7087, 0.7228], ["N", 0.6959, 0.2237, 0.5291], ["O", 0.9, 0.3794, 0.976], ["O", 0.4034, 0.8838, 0.8825], ["O", 0.6097, 0.1642, 0.6719], ["O", 0.4545, 0.9919, 0.6843], ["Si", 0.9207, 0.9212, 0.9334], ["O", 0.4315, 0.0454, 0.9564], ["N", 0.8693, 0.1893, 0.9207], ["Si", 0.9752, 0.7574, 0.8646], ["O", 0.9509, 0.5597, 0.5742], ["Si", 0.9888, 0.8554, 0.6559], ["Si", 0.1453, 0.5989, 0.7511], ["Si", 0.8431, 0.945, 0.7317], ["O", 0.4804, 0.098, 0.5394], ["O", 0.4718, 0.6849, 0.882], ["O", 0.8089, 0.5595, 0.9486], ["N", 0.3178, 0.5613, 0.8486], ["O", 0.2199, 0.2544, 0.7206], ["O", 0.4861, 0.9923, 0.7577], ["N", 0.0983, 0.4779, 0.844], ["Si", 0.4413, 0.4138, 0.5785], ["O", 0.3982, 0.3833, 0.4694], ["N", 0.2697, 0.6225, 0.651], ["N", 0.1586, 0.4775, 0.7223], ["O", 0.749, 0.4914, 0.5447], ["N", 0.7876, 0.1326, 0.6073], ["O", 0.1636, 0.4261, 0.4991], ["Si", 0.5623, 0.7337, 0.6771], ["O", 0.0627, 0.1879, 0.9712], ["O", 0.2889, 0.6529, 0.9266], ["Si", 0.7089, 0.4419, 0.8667], ["O", 0.0696, 0.0737, 0.8026], ["N", 0.1265, 0.6794, 0.9792], ["Si", 0.4732, 0.0776, 0.7959], ["O", 0.9419, 0.8566, 0.9759], ["O", 0.6174, 0.6104, 0.9779], ["Si", 0.3769, 0.5946, 0.895], ["O", 0.5918, 0.0545, 0.8203], ["N", 0.4802, 0.2221, 0.7853], ["O", 0.6704, 0.6182, 0.7594], ["O", 0.4976, 0.0743, 0.6149], ["O", 0.3219, 0.8325, 0.6092], ["O", 0.8022, 0.9956, 0.9468], ["O", 0.4016, 0.3679, 0.7208], ["O", 0.758, 0.8468, 0.5404], ["N", 0.8779, 0.8338, 0.8948], ["Si", 0.4067, 0.5847, 0.6377], ["O", 0.713, 0.7082, 0.6048], ["Si", 0.7478, 0.1209, 0.9314], ["O", 0.8976, 0.0158, 0.5478], ["O", 0.0198, 0.5037, 0.9246], ["O", 0.3871, 0.2011, 0.668], ["N", 0.1313, 0.2935, 0.5699], ["O", 0.9796, 0.3326, 0.64], ["O", 0.0781, 0.2984, 0.7796], ["N", 0.6168, 0.9081, 0.8865], ["Si", 0.0959, 0.9365, 0.8075], ["Si", 0.8534, 0.8553, 0.799], ["Si", 0.4338, 0.151, 0.582], ["Si", 0.8091, 0.3165, 0.8052], ["Si", 0.1057, 0.748, 0.5341], ["O", 0.3354, 0.7916, 0.8138], ["Si", 0.2156, 0.7558, 0.6284], ["O", 0.8015, 0.2476, 0.6842], ["O", 0.249, 0.0864, 0.9087], ["N", 0.5866, 0.0973, 0.4684], ["N", 0.7291, 0.2608, 0.765], ["Si", 0.6793, 0.5995, 0.9326], ["O", 0.9395, 0.9077, 0.6989], ["N", 0.06, 0.5371, 0.6453], ["O", 0.0265, 0.5881, 0.7753], ["O", 0.8808, 0.9075, 0.4752], ["O", 0.482, 0.6399, 0.7963], ["O", 0.483, 0.8008, 0.9526], ["O", 0.9432, 0.9468, 0.6225], ["O", 0.2619, 0.6188, 0.7751], ["Si", 0.6822, 0.7394, 0.7381], ["N", 0.9262, 0.7291, 0.6383], ["Si", 0.4509, 0.9061, 0.7229], ["O", 0.6884, 0.3097, 0.6129], ["Si", 0.6651, 0.766, 0.5622], ["Si", 0.8821, 0.4631, 0.5454], ["N", 0.7936, 0.8167, 0.751], ["O", 0.2003, 0.8423, 0.5175], ["O", 0.173, 0.0466, 0.5422], ["N", 0.9046, 0.2281, 0.8275], ["O", 0.3009, 0.1424, 0.5917], ["Si", 0.4875, 0.1078, 0.6627], ["N", 0.184, 0.9279, 0.8511], ["N", 0.2813, 0.3808, 0.7912], ["N", 0.137, 0.8413, 0.664], ["Si", 0.5898, 0.5558, 0.7945], ["Si", 0.8938, 0.4557, 0.9342], ["Si", 0.7344, 0.8195, 0.8813], ["N", 0.0282, 0.0125, 0.9156], ["O", 0.1114, 0.0153, 0.4711], ["Si", 0.051, 0.5706, 0.8826], ["Si", 0.2109, 0.9748, 0.5015], ["N", 0.8171, 0.523, 0.6496], ["N", 0.8887, 0.3276, 0.5665], ["O", 0.5334, 0.4776, 0.5517], ["Si", 0.5913, 0.1416, 0.5156], ["O", 0.4963, 0.616, 0.6742], ["Si", 0.8013, 0.1849, 0.7287], ["Si", 0.381, 0.1215, 0.9181], ["O", 0.6547, 0.1447, 0.9685], ["O", 0.0454, 0.2466, 0.8911], ["Si", 0.0041, 0.279, 0.5937]]}, "definitions": "The barrier for holes is the channel's valence edge less the insulator's, and that for electrons is the insulator's conduction edge less the channel's. By our own rule, the glass's valence edge passes over one filled level for every 20 anions, which in oxides usually puts it 0.2 to 0.7 eV under the highest, and with nitrogen can put it further. Its conduction edge passes over up to as many empty levels that are spread over fewer than ten atoms.", "run_times": ["r²SCAN and HSE06 on the channel's crystal in our DFT code (8 atoms): 322 s on 16 vCPUs (Intel Xeon).", "melt, quench and vibrations of the glass with PET-MAD, 6 runs (118 atoms): 2,823 to 2,901 s each on 4 vCPUs (AMD EPYC).", "r²SCAN relaxation of the glass in our DFT code, 6 runs (118 atoms): 81 to 374 s each on 16 vCPUs (AMD EPYC, Intel Xeon).", "levels of the glass in our DFT code, once with HSE06 and twice with dielectric-dependent PBE0, 6 runs (118 atoms): 159 to 203 s each on 16 vCPUs (AMD EPYC).", "melt and quench of the insulator on the channel with PET-MAD, 10 runs (268 atoms): 621 to 1,804 s each on 16 vCPUs (AMD EPYC, Intel Xeon).", "r²SCAN relaxation of the stack in our DFT code, 10 runs (268 atoms): 190 to 486 s each on 16 vCPUs (AMD EPYC, Intel Xeon)."]}